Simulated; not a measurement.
{"step": "CH2CH* → C2H2* + H*", "face": "Ni(111)", "about": "Part of a network of reactions for the thermal atomic layer deposition of Ni on itself. The slab was cut from the crystal at rev-vdW-DF2's lattice (a = 3.497 Å), and is 6.1 Å thick, with its lowest 50% of atoms held. It's a magnet in rev-vdW-DF2, with up to 0.7 μB on an atom, and the learned potentials that proposed its structures take no spin. In rev-vdW-DF2's tests of this slab with Cl, CO and an adatom, a finer k-mesh than the energies' moved an energy of adsorption by up to 0.01 eV (0.8%), a wider cell (where the site was the same) by 0.007 eV (0.4%), and more held layers by 0.01 eV (0.6%), where the percentages are of those energies' mean size. r²SCAN+rVV10 makes the clean slab a stronger magnet than rev-vdW-DF2 does (0.81 μB an atom against 0.65), and can stand apart on it: counted from CH₄ and H₂, it puts a C atom 0.48 eV higher, against at most 0.13 on the pure metals without spin.", "method": "Plane-wave PAW DFT in our DFT code. rev-vdW-DF2 made the structures and vibrations, from starts that learned potentials proposed, and r²SCAN+rVV10, optB88-vdW and RPBE are single points on those structures. optB88-vdW is close kin to rev-vdW-DF2, so their agreement shows little, and RPBE has no dispersion, so it binds large fragments too weakly. A star marks what is adsorbed. Each fragment is alone in its cell on a clean face, where a film that grows is crowded and rough. Energies are electronic, with no zero-point energy unless they say so. The slab is Ni64, with its lowest 32 atoms held, in a cell of 0.85 nm² by 22.5 Å, with a dipole correction. Its k-mesh is 2×2 shifted for structures and 3×3 shifted for energies, which are extrapolated from a Gaussian smearing of 0.2 eV. Each energy had a search for lower electronic states. rev-vdW-DF2's also tested for a magnet, and the other methods have spin only where it found one. Wavenumbers are with the slab held still, so by the reduced mass the stretch of a bond to one of its atoms is too low, by up to about half where that atom is much the lighter. Reactants and products are each at their lowest found, and apart, from runs that aren't among those timed here. Atoms count as bonded within 1.22 times the sum of their covalent radii plus 0.1 Å, and hollows of different stacking aren't told apart.", "search": "The learned potential PET-MAD began 18 scans and 40 guesses with the bonds half made, and refined the lowest, which it also tried at 24 other places. Another learned potential climbed from 32 copies of the lowest tops. DFT tried 1 of the lowest paths, and a lower one may exist. Moves between sites and conformers are taken to be faster than the step. One calculator jumped between all these structures, which is the likely cause of any warning on its trajectory's energy.", "known_errors": ["Against 15 barriers of small molecules on Ru, Rh, Ir and NiAl, derived from measurements (three are those of functionals that match molecular beams, one of them RPBE), the mean absolute error was 0.41 eV (46% of the mean size) in rev-vdW-DF2, 0.50 (55%) in r²SCAN+rVV10, 0.35 (39%) in optB88-vdW and 0.16 (18%) in RPBE. On average rev-vdW-DF2 put the 7 from the gas 0.56 eV (77%) too low, the 5 splittings on the surface 0.29 eV (31%) too low and the 3 recombinations 0.28 eV (22%) too high. In rev-vdW-DF2, 29 differences between them of over 0.2 eV (0.87 on average) were 58% off, and 86% had the right sign. So rev-vdW-DF2 missed our pass mark (0.2 eV and 25%, with differences under 50% off and 85% right in sign). RPBE met it. Trends between faces are barely tested. No measured case had a halogen, a precursor or a large ligand, or was on Mo or a silicide.", "A random 162 steps were searched again on PET-MAD alone, about three times as hard and from another seed. In rev-vdW-DF2 its top was over 0.1 eV lower (about 14% of a typical barrier) in 24, and that much higher in 11. Only 10 of the lower ones were converged saddles that lead to the products, and those were at most 0.5 eV lower.", "As a test of the program alone, VASP made r²SCAN+rVV10 single points on the same structures for 1099 steps of smaller fragments without spin. Its barriers differed from our DFT code's by a mean 0.004 eV (0.6% of their mean size), and by at most 0.03."], "outcome": "The top is a saddle that was converged on DFT's forces, with a negative curvature along its mode. DFT relaxations from its two sides gave the structures before and after it. Those could stop at 0.05 eV/Å, so either may be a shelf and no true minimum.", "top_above_the_reactants_eV": {"rev-vdW-DF2": 0.25, "r²SCAN+rVV10": 0.26, "optB88-vdW": 0.34, "RPBE": 0.35, "range": "0.10 eV, 33% of their mean size (0.09 eV without RPBE)"}, "reaction_energy_eV": {"rev-vdW-DF2": -0.68, "r²SCAN+rVV10": -0.66, "optB88-vdW": -0.59, "RPBE": -0.53, "range": "0.15 eV, 24% of their mean size (0.09 eV without RPBE)", "signs": "agree"}, "rates": {"about": "By transition-state theory, at kT/h over the highest in free energy of the top and the two sides, with no tunnelling, diffusion or count of equivalent paths. Where two fragments meet, a constant is per site, and is to be multiplied by both coverages. The adsorbate's atoms vibrate harmonically on a rigid slab, with imaginary modes and those under 50 cm⁻¹ raised to that, which understates the entropy of what is loosely bound.", "°C": [200, 300, 400], "forward": {"rev-vdW-DF2_zero_point_change_to_the_top_eV": -0.1, "rev-vdW-DF2_prefactor_over_the_top_at_300_°C_per_s": "3.8e+12", "log10_rate_constant_per_s": {"rev-vdW-DF2": [11.0, 11.3, 11.5], "r²SCAN+rVV10": [10.8, 11.2, 11.4], "optB88-vdW": [10.0, 10.5, 10.8], "RPBE": [9.9, 10.4, 10.7], "range": [1.1, 0.9, 0.8], "range_without_RPBE": [1.0, 0.8, 0.7]}}, "backward": {"rev-vdW-DF2_zero_point_change_to_the_top_eV": 0.01, "rev-vdW-DF2_prefactor_over_the_top_at_300_°C_per_s": "8.2e+12", "log10_rate_constant_per_s": {"rev-vdW-DF2": [3.0, 4.7, 6.0], "r²SCAN+rVV10": [3.1, 4.8, 6.0], "optB88-vdW": [3.0, 4.7, 6.0], "RPBE": [3.5, 5.1, 6.3], "range": [0.5, 0.4, 0.3], "range_without_RPBE": [0.1, 0.1, 0.0]}}}, "in_rev-vdW-DF2": {"apart": {"CH2CH*": "C to 3 Ni; H to 1 Ni; C to 1 Ni", "C2H2*": "C to 3 Ni (×2)", "H*": "H to 3 Ni"}, "along_the_path": {"before": {"eV_against_the_top_on_the_structures_mesh": -0.16, "parting_C3–H5_Å": 1.12, "bonded": "C to 3 Ni; C to 1 Ni"}, "top": {"eV_against_the_top_on_the_structures_mesh": 0.0, "parting_C3–H5_Å": 1.27, "bonded": "C to 3 Ni (×2); H to 1 Ni"}, "after": {"eV_against_the_top_on_the_structures_mesh": -0.42, "parting_C3–H5_Å": 2.08, "bonded": "C to 3 Ni (×2); H to 3 Ni"}}, "at_the_top": {"bonds_to_the_slab_Å": {"C1–Ni(s)": [1.96, 1.97, 2.0], "C3–Ni(s)": [2.02, 2.06, 2.27], "H5–Ni(s)": [1.68]}, "own_bonds_Å": {"C1–H2": 1.1, "C1–C3": 1.43, "C3–H4": 1.1, "C3–H5": 1.27}, "bader_charge_e": -0.53, "bader_charges_e": {"C1": -0.39, "H2": 0.07, "C3": -0.28, "H4": 0.08, "H5": -0.01}, "work_function_eV": {"clean": 5.33, "with_it": 4.75}, "d_band_centre_of_the_bonded_atoms_when_clean_eV": -1.46, "moment_of_the_cell_μB": {"clean": 41.45, "with_it": 40.04}, "largest_move_of_a_slab_atom_Å": 0.14, "wavenumbers_cm-1": "260i 220 296 335 452 593 749 816 960 1052 1118 1272 1474 2943 2985", "structure_Å": "C1 0.00 0.00 1.39; H2 0.63 0.23 2.26; C3 -1.15 -0.83 1.57; H4 -1.32 -1.32 2.54; H5 -2.26 -0.27 1.31; Ni(s) 0.04 -1.47 0.07; Ni(s) -1.23 0.88 0.08; Ni(s) 1.23 0.76 0.06; Ni(s) -2.45 -1.40 0.07"}}, "run_times": ["a search for a fragment's poses with the learned potential PET-MAD (69 atoms): 86 s on 16 vCPUs (AMD EPYC).", "a search for a step's saddles with the learned potential PET-MAD (69 atoms): 1,464 s on 16 vCPUs (Intel Xeon).", "rev-vdW-DF2 search for a saddle and its ends in our DFT code, with the learned potential PET-MAD choosing the steps (69 atoms): 464 s on 16 vCPUs (AMD EPYC).", "rev-vdW-DF2 relaxation of a slab in our DFT code (64 atoms): 78 s on 16 vCPUs (AMD EPYC).", "rev-vdW-DF2 single point on a slab in our DFT code, with a search for lower electronic states, 3 runs (64 to 69 atoms): 145 to 736 s each on 16 vCPUs (AMD EPYC, Intel Xeon).", "r²SCAN+rVV10 single point on a slab in our DFT code, with a search for lower electronic states, 2 runs (64 to 69 atoms): 550 to 1,185 s each on 16 vCPUs (Intel Xeon).", "optB88-vdW single point on a slab in our DFT code, with a search for lower electronic states, 2 runs (64 to 69 atoms): 158 to 208 s each on 16 vCPUs (AMD EPYC, Intel Xeon).", "RPBE single point on a slab in our DFT code, with a search for lower electronic states, 2 runs (64 to 69 atoms): 176 to 316 s each on 16 vCPUs (Intel Xeon).", "searches for saddles and their ends with a learned potential, and not DFT (69 atoms): 6 s on one shared H100.", "rev-vdW-DF2 force constants of an adsorbate by finite differences in our DFT code (69 atoms): 784 s on 16 vCPUs (Intel Xeon)."]}